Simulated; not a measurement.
{"formula": "Mg2TaRh5B2", "space_group": "P4/mbm", "property": "relaxed structure and formation energy", "method": {"name": "r²SCAN", "program": "dft", "known_error": "On alloys and other crystals with few anions or none in our tests, it missed measured formation enthalpies by 0.05 eV per atom and volumes by 1.5% on average. Its competing phases and elements may have used any of our builds. Put on one zero, their energies agreed within 0.13 meV per atom in nine of ten, but about one magnetic run in fifty ended in another state."}, "notes": ["A learned potential took the relaxation's first steps, and DFT finished it. No distortion of lower symmetry was looked for, except any that an order of spins or orbitals brings, so the crystal may be unstable against one.", "The values with spin–orbit coupling rest on a further run, with no atom moved. All the others leave it out.", "The hull is built from a list of measured and predicted phases of these elements, in the same method. Most of those were relaxed by a learned potential and then loosely by DFT, which in a few left the potential's cell as it was.", "In our tests the cohesive energies of 22 transition metals missed by 0.4 eV per atom on average, and a compound carries its elements' errors in proportion.", "The states at the Fermi level are averaged over about 0.1 eV.", "A label such as Rh1 counts that element's sites, in the structure's order.", "Our list of phases has no other structure of this formula, so none was compared."], "structure": {"cell": {"a": 9.442, "c": 2.984}, "sites": [["Mg", "4g", 0.1762, 0.6762, 0], ["Ta", "2a", 0, 0, 0], ["Rh", "2c", 0, 0.5, 0.5], ["Rh", "8j", 0.0718, 0.2182, 0.5], ["B", "4g", 0.3795, 0.8795, 0]], "relaxed_in": "r²SCAN", "before_relaxation": {"source": "a calculated one from the Alexandria database", "space_group": "P4/mbm", "cell": {"a": 9.595, "c": 2.963}, "sites": [["Mg", "4g", 0.1763, 0.6763, 0], ["Ta", "2a", 0, 0, 0], ["Rh", "2c", 0, 0.5, 0.5], ["Rh", "8j", 0.0721, 0.2189, 0.5], ["B", "4g", 0.3795, 0.8795, 0]]}}, "values": {"formation_energy_eV_per_atom": -0.608, "energy_above_hull_meV_per_atom": 29, "cohesive_energy_eV_per_atom": 5.7, "band_gap_eV": 0.0, "states_at_fermi_level_per_eV_per_atom": 0.24, "unenhanced_sommerfeld_coefficient_mJ_per_K2_per_mol_of_atoms": 0.55, "density_g_per_cm3": 9.56, "volume_Å3_per_atom": 13.3, "magnetic_order": "none", "formation_energy_with_spin_orbit_eV_per_atom": -0.608, "band_gap_with_spin_orbit_eV": 0.0, "states_at_fermi_level_with_spin_orbit_per_eV_per_atom": 0.24, "dimensions_of_bonding": 3, "is_polar": false, "nearest_neighbours_Å": {"Rh–B": 2.18, "Ta–Rh": 2.63, "Mg–B": 2.72}, "neighbours": {"Mg": "3 B (1 at 2.72 and 2 at 2.85 Å), 10 Rh (2 at 2.79, 4 at 2.84 and 4 at 2.95 Å) and 2 Mg at 2.98 Å", "Ta": "8 Rh at 2.63 Å and 2 Ta at 2.98 Å", "Rh1": "4 B at 2.19 Å, 6 Rh (4 at 2.75 and 2 at 2.98 Å) and 4 Mg at 2.79 Å", "Rh2": "2 B at 2.18 Å (86° apart), 2 Ta at 2.63 Å, 6 Rh at 2.75 to 3.07 Å and 4 Mg (2 at 2.84 and 2 at 2.95 Å)", "B": "6 Rh (4 at 2.18 and 2 at 2.19 Å) and 3 Mg (1 at 2.72 and 2 at 2.85 Å)"}, "shortest_distances_of_other_pairs_Å": {"Mg–Ta": 3.48}, "lowest_mixture_of_other_formulas": [{"formula": "Mg5Rh8B4", "space_group": "Cmmm", "share_of_atoms": 0.68, "formation_energy_eV_per_atom": -0.604, "structure_is_by_analogy": true}, {"formula": "TaRh3", "space_group": "Pm-3m", "share_of_atoms": 0.24, "formation_energy_eV_per_atom": -0.649, "structure_is_from": "the Materials Project"}, {"formula": "TaB", "space_group": "Cmcm", "share_of_atoms": 0.08, "formation_energy_eV_per_atom": -0.884, "structure_is_from": "the Materials Project"}], "energy_above_that_mixture_meV_per_atom": 29}, "notes_on_the_results": {"notes": ["The formation energy is relative to hcp Mg, bcc Ta, fcc Rh and α-rhombohedral B.", "No lower state came from starting with parallel spins.", "It has no gap, as the valence and conduction bands overlap, by at least 0.51 eV.", "With spin–orbit coupling it has no gap, as the valence and conduction bands overlap by at least 0.51 eV. Without it there is none, as they overlap by at least 0.51 eV. The two overlaps come from different k-points, so a change in them needn't all be the coupling's."]}, "run_times": {"relaxation_and_ground_state": ["The learned potential PET-MAD, first guess at the structure, which DFT may not use (20 atoms): 16 s on 4 vCPUs (AMD EPYC).", "r²SCAN single point, 4 runs (20 atoms): from 15 s (126 k-points, light settings) to 33 s (126 k-points, spin-polarised, light settings) on 4 vCPUs (Intel Xeon), summing to 1.8 min.", "r²SCAN single point (20 atoms, 324 k-points): 8 s on 16 vCPUs (AMD EPYC).", "r²SCAN relaxation (20 atoms, 144 k-points, 5 steps): 12 s on 16 vCPUs (AMD EPYC).", "r²SCAN single point with band energies, 3 runs (20 atoms, 162 k-points): from 7 s (bands at 30 k-points) to 25 s (bands at 305 k-points) on 16 vCPUs (AMD EPYC), summing to 44 s.", "r²SCAN single point with band energies (20 atoms, 162 k-points, bands at 12 k-points): 32 s on 4 vCPUs (Intel Xeon).", "r²SCAN single point with density of states (20 atoms, 90 k-points, 720-point k-mesh for the density of states): 9 s on 16 vCPUs (AMD EPYC).", "r²SCAN+SOC single point with density of states (20 atoms, 90 k-points, 720-point k-mesh for the density of states): 31 s on 16 vCPUs (AMD EPYC).", "r²SCAN+SOC single point with band energies (20 atoms, 90 k-points, bands at 13 k-points): 12 s on 16 vCPUs (AMD EPYC).", "Together these used 41 vCPU-minutes."]}}